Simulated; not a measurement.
{"formula": "Ca3Ir2Zn3", "space_group": "Cmcm", "property": "relaxed structure and formation energy", "method": {"name": "r²SCAN", "program": "our DFT code", "known_error": "On alloys and other crystals with few anions or none in our tests, it missed measured formation enthalpies by 0.05 eV per atom and volumes by 1.5% on average. Its competing phases and elements may have used any of our builds. Put on one zero, their energies agreed within 0.13 meV per atom in nine of ten, but about one magnetic run in fifty ended in another state."}, "notes": ["A learned potential took the relaxation's first steps, and DFT finished it. No distortion of lower symmetry was looked for, except any that an order of spins or orbitals brings, so the crystal may be unstable against one.", "The values with spin–orbit coupling rest on a further run, with no atom moved. All the others leave it out. In our tests on six compounds, our DFT code and VASP differed by 0.01 eV per atom on average in the coupling's effect on the formation energy.", "The hull is built from a list of measured and predicted phases of these elements, in the same method. Most of those were relaxed by a learned potential and then loosely by DFT, which in a few left the potential's cell as it was.", "In our tests the cohesive energies of 22 transition metals missed by 0.4 eV per atom on average, and a compound carries its elements' errors in proportion.", "The states at the Fermi level are averaged over about 0.1 eV.", "A label such as Ca1 counts that element's sites, in the structure's order.", "The formation energy is relative to fcc Ca, fcc Ir and hcp Zn.", "Our list of phases has no other structure of this formula, so none was compared."], "values": {"formation_energy_eV_per_atom": -0.425, "energy_above_hull_meV_per_atom": 48, "cohesive_energy_eV_per_atom": 3.54, "band_gap_eV": 0.0, "states_at_fermi_level_per_eV_per_atom": 0.34, "unenhanced_sommerfeld_coefficient_mJ_per_K2_per_mol_of_atoms": 0.81, "density_g_per_cm3": 6.84, "volume_Å3_per_atom": 21.28, "magnetic_order": "none", "formation_energy_with_spin_orbit_eV_per_atom": -0.408, "band_gap_with_spin_orbit_eV": 0.0, "states_at_fermi_level_with_spin_orbit_per_eV_per_atom": 0.34, "dimensions_of_bonding": 3, "is_polar": false, "nearest_neighbours_Å": {"Ir–Zn": 2.46, "Ca–Zn": 2.93, "Ca–Ir": 3.03}, "neighbours": {"Ca1": "5 Zn (2 at 2.93, 1 at 3.17 and 2 at 3.28 Å), 4 Ir at 3.19 Å and 6 Ca (2 at 3.76 and 4 at 3.78 Å)", "Ca2": "3 Ir at 3.03 Å, 7 Zn at 3.04 to 3.32 Å and 4 Ca (1 at 3.54, 1 at 3.76 and 2 at 3.78 Å) [1 more Ir at 3.57 Å]", "Ir": "4 Zn (1 at 2.46, 2 at 2.51 and 1 at 2.59 Å) and 5 Ca (3 at 3.03 and 2 at 3.19 Å)", "Zn1": "2 Ir at 2.46 Å (126° apart) and 7 Ca (2 at 2.93, 1 at 3.17 and 4 at 3.27 Å)", "Zn2": "3 Ir (2 at 2.51 and 1 at 2.59 Å), 6 Ca at 3.04 to 3.32 Å and 3 Zn (2 at 3.19 and 1 at 3.28 Å)"}, "shortest_distances_of_other_pairs_Å": {"Ir–Ir": 3.98}, "lowest_mixture_of_other_formulas": [{"formula": "Ca4Ir3Zn3", "space_group": "Cm", "share_of_atoms": 0.625, "formation_energy_eV_per_atom": -0.494, "structure_is_from": "our own calculations"}, {"formula": "Ca2IrZn3", "space_group": "P6_3/mmc", "share_of_atoms": 0.375, "formation_energy_eV_per_atom": -0.436, "structure_is_from": "Alexandria"}], "energy_above_that_mixture_meV_per_atom": 48}, "structure": {"cell": {"a": 4.295, "b": 10.319, "c": 15.362}, "sites": [["Ca", "4c", 0, 0.1341, 0.25], ["Ca", "8f", 0, 0.4261, 0.1039], ["Ir", "8f", 0, 0.2805, 0.6072], ["Zn", "4c", 0, 0.8268, 0.25], ["Zn", "8f", 0, 0.1495, 0.0367]], "relaxed_in": "r²SCAN", "before_relaxation": {"source": "a calculated one from the Open Quantum Materials Database", "space_group": "Cmcm", "cell": {"a": 4.379, "b": 10.335, "c": 15.223}, "sites": [["Ca", "4c", 0, 0.1297, 0.25], ["Ca", "8f", 0, 0.4194, 0.1033], ["Ir", "8f", 0, 0.2867, 0.6049], ["Zn", "4c", 0, 0.8237, 0.25], ["Zn", "8f", 0, 0.139, 0.0367]]}}, "notes_on_the_results": {"notes": ["No lower state came from starting with parallel or opposed spins."]}, "run_times": {"relaxation_and_ground_state": ["The learned potential PET-MAD, first guess at the structure, which DFT may not use (16 atoms): 11 s on 4 vCPUs (Intel Xeon).", "Our DFT code, r²SCAN single point, 3 runs (16 atoms): from 14 s (120 k-points, light settings) to 32 s (40 k-points, spin-polarised) on 4 vCPUs (Intel Xeon), summing to 60 s.", "Our DFT code, r²SCAN single point, 9 runs: from 9 s (16 atoms, 288 k-points) to 27 s (32 atoms, 64 k-points, spin-polarised, light settings) on 16 vCPUs, summing to 2.7 min.", "Our DFT code, r²SCAN relaxation (16 atoms, 120 k-points, 7 steps): 20 s on 16 vCPUs (Intel Xeon).", "Our DFT code, r²SCAN single point with band energies (16 atoms, 160 k-points, bands at 147 k-points): 31 s on 16 vCPUs (Intel Xeon).", "Our DFT code, r²SCAN single point with density of states (16 atoms, 54 k-points, 432-point k-mesh for the density of states): 18 s on 16 vCPUs (Intel Xeon).", "Our DFT code, r²SCAN+SOC single point with density of states (16 atoms, 54 k-points, 432-point k-mesh for the density of states): 54 s on 16 vCPUs (Intel Xeon).", "Together these used 81 vCPU-minutes."]}}